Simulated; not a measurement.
{"formula": "Ti3RuIr2", "space_group": "P4/mmm", "property": "optical response and colour of a metal", "method": {"name": "r²SCAN", "program": "dft", "known_error": "In our tests on 21 metals, its reflectance near 633 nm missed the measured one by 4 percentage points in the median, but by 19 to 28 in copper, TiN and AuAl₂, and in an earlier test by 38 in VN."}, "notes": ["The spectrum is that of independent particles, without local fields or spin–orbit coupling. The free electrons' damping isn't calculated, but taken as 0.1 eV. The transitions between bands are smeared by 0.1 eV, and their lifetimes, which would smooth peaks and dips, are left out.", "A reflectance is a flat surface's at normal incidence, and the colour is that of its mirror reflection in daylight. They and ε are means over polarisations. The film is free-standing and has that mean ε, and the sunlight is AM1.5G. The sphere is far smaller than the wavelength, and a value for a range is a mean over photon energy. The dip is the lowest clear local minimum from 390 to 750 nm, and its place is only rough.", "The lowest plasmon is taken as the first energy at which ε₁ rises through zero with an ε₂ under 2, or under 5 if that zero is sharp. The strongest peak of energy loss can lie far higher. Over 8 eV ε₁ often grazes zero, so the plasmon can be many eV wide, and another zero could have counted. Its energy hasn't been tested against measurement."], "values": {"unscreened_plasma_energy_of_free_electrons_eV": 4.82, "least_unscreened_plasma_energy_over_polarisations_eV": 4.21, "polarisation_of_plasmon_and_onset": "along c", "lowest_plasmon_eV": 11.72, "interband_onset_eV": null, "reflectance_percent": {"450 nm": 54, "550 nm": 55, "633 nm": 51, "650 nm": 50}, "permittivity_at_633_nm": {"ε1": 19, "ε2": 25}, "dip_in_reflectance": {"wavelength_nm": 670, "reflectance_percent": 50}, "interband_ε2": {"0.5 eV": 48, "0.75 eV": 33, "1 eV": 26, "1.25 eV": 23, "1.5 eV": 21, "2 eV": 27, "3 eV": 28, "5 eV": 15}, "colour_CIELAB": {"L*": 79, "a*": -1, "b*": 0, "C*": 2}, "sunlight_absorbed_by_an_opaque_piece_percent": 43, "daylight_through_a_10_nm_film_percent": 14, "width_of_hyperbolic_range_eV": 0.0, "absorption_of_a_small_sphere_in_water_um2_per_um3": {"400 to 700 nm": 7.9, "700 to 1350 nm": 4.9}, "mean_interband_ε2_from_800_to_2500_nm": 29}, "structure": {"cell": {"a": 2.99, "c": 9.895}, "sites": [["Ti", "1a", 0, 0, 0], ["Ti", "2g", 0, 0, 0.3421], ["Ru", "1d", 0.5, 0.5, 0.5], ["Ir", "2h", 0.5, 0.5, 0.1772]], "relaxed_in": "r²SCAN", "starting_structure": "a calculated one from the Alexandria database"}, "ground_state": {"method": "r²SCAN", "program": "dft", "energy_above_hull_meV_per_atom": 49, "magnetic_order": "none"}, "notes_on_the_results": {"notes": ["The free electrons' plasma energy is 4.82 eV (4.2 across c and 5.9 along c). The plasmon is given for light polarised along c, where the crystal conducts best. That polarisation's ε₁ first rises through zero at 1.73 eV, but with an ε₂ of 15 that is too damped to count as a plasmon. The lowest zero that is sharp, or has little loss, is the plasmon at 11.72 eV.", "Up to 8 eV, the mean ε₂ of the transitions between bands has a local peak of 32 at 2.2 eV. For light polarised along c, the ε₂ of the transitions between bands is already over 1 at 0.3 eV, the lowest energy that is looked at, so no onset is given. A clear window, in which it stays under 1 just above the plasmon, is looked for only where the plasmon lies under 5 eV.", "At 633 nm, by axis, ε is 25 + 32i across c and 6.1 + 13i along c. Depending on the polarisation, it reflects 57% across c and 41% along c, a contrast of 16 points.", "The absorption of a small sphere of it in water has no strong, clear peak between 0.5 and 5 eV, but rises to 32 μm² per μm³ by 5 eV. The sphere's plasmon needs ε₁ near −3.5 and a small ε₂.", "From 0.83 eV to 1.73 eV, ε₁ is negative for one polarisation and positive for another, and that is the widest of several such stretches. But to count as hyperbolic it has to be larger in size than ε₂ in both, and no such range is 0.05 eV wide. Within that stretch it comes nearest at 1.29 eV, where ε is 11 + 27i across c and −7.6 + 19i along c."]}, "run_times": {"this_property": ["r²SCAN single point with independent-particle optics (6 atoms, 600 k-points, 300-point k-mesh for the optics, 103 bands, k·p interpolation between the k-points): 66 s on 4 vCPUs (AMD EPYC)."]}}